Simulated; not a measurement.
{"formula": "CeRhSi2", "space_group": "Cmcm", "property": "relaxed structure and formation energy", "method": {"name": "r²SCAN", "program": "dft", "known_error": "On alloys and other crystals with few anions or none in our tests, it missed measured formation enthalpies by 0.05 eV per atom and volumes by 1.5% on average."}, "notes": ["A learned potential took the relaxation's first steps, and DFT finished it. No distortion of lower symmetry was looked for, except any that an order of spins or orbitals brings, so the crystal may be unstable against one.", "The hull is built from a list of measured and predicted phases of these elements, in the same method. Most of those were relaxed by a learned potential and then loosely by DFT, which in a few left the potential's cell as it was.", "In our tests the cohesive energies of 22 transition metals missed by 0.4 eV per atom on average, and a compound carries its elements' errors in proportion.", "The states at the Fermi level are averaged over about 0.1 eV.", "A label such as Si1 counts that element's sites, in the structure's order.", "The formation energy is relative to fcc Ce, fcc Rh and diamond Si.", "The relaxed crystal is itself among the listed phases, one from the Materials Project.", "r²SCAN leaves the 4f electron of trivalent Ce at the Fermi level, which can make an insulator a metal. A partly filled 4f shell has several states in r²SCAN, and a calculation can end in one that is up to 0.1 eV per atom above the lowest.", "r²SCAN can give a metal moments that are too large, or that the real one lacks, and can choose the wrong order.", "The moment on Ce is the spin alone, without the orbital moment, which opposes the spin and is usually larger."], "caution": "Some of these results are doubtful; see the notes after them.", "structure": {"cell": {"a": 4.236, "b": 16.81, "c": 4.162}, "sites": [["Ce", "4c", 0, 0.1061, 0.25], ["Rh", "4c", 0, 0.3209, 0.25], ["Si", "4c", 0, 0.4615, 0.25], ["Si", "4c", 0, 0.7506, 0.25]], "relaxed_in": "r²SCAN", "before_relaxation": {"source": "a calculated one from the Materials Project", "space_group": "Cmcm", "cell": {"a": 4.202, "b": 16.851, "c": 4.159}, "sites": [["Ce", "4c", 0, 0.1058, 0.25], ["Rh", "4c", 0, 0.3222, 0.25], ["Si", "4c", 0, 0.463, 0.25], ["Si", "4c", 0, 0.7506, 0.25]]}}, "values": {"formation_energy_eV_per_atom": -0.975, "energy_above_hull_meV_per_atom": 14, "cohesive_energy_eV_per_atom": 5.66, "band_gap_eV": 0.0, "states_at_fermi_level_per_eV_per_atom": 0.91, "unenhanced_sommerfeld_coefficient_mJ_per_K2_per_mol_of_atoms": 2.14, "density_g_per_cm3": 6.71, "volume_Å3_per_atom": 18.52, "magnetic_order": "antiferromagnetic", "kind_of_order_is_decided_in_this_method": true, "net_moment_μB_per_formula_unit": 0.0, "dimensions_of_bonding": 3, "is_polar": false, "nearest_neighbours_Å": {"Rh–Si": 2.36, "Ce–Si": 3.18}, "neighbours": {"Ce": "10 Si (6 at 3.18 and 4 at 3.22 Å) and 4 Rh at 3.21 Å", "Rh": "5 Si (1 at 2.36, 2 at 2.40 and 2 at 2.42 Å) and 4 Ce at 3.21 Å", "Si1": "1 Rh at 2.36 Å, 2 Si at 2.45 Å and 6 Ce (4 at 3.18 and 2 at 3.22 Å)", "Si2": "4 Rh (2 at 2.40 and 2 at 2.42 Å), 4 Si at 2.97 Å and 4 Ce (2 at 3.18 and 2 at 3.22 Å)"}, "shortest_distances_of_other_pairs_Å": {"Rh–Rh": 3.81}, "lowest_mixture_of_other_formulas": [{"formula": "Ce2Rh3Si5", "space_group": "Ibam", "share_of_atoms": 0.625, "formation_energy_eV_per_atom": -1.01, "structure_is_from": "the Materials Project"}, {"formula": "Ce2RhSi3", "space_group": "P6/mmm", "share_of_atoms": 0.375, "formation_energy_eV_per_atom": -0.957, "structure_is_from": "the Materials Project"}], "energy_above_that_mixture_meV_per_atom": 14}, "measured": ["Measurements find no magnetic order, down to 1.72 K, by magnetic susceptibility, on a polycrystal (Kaczorowski et al., arXiv:1004.4731, 2010).", "The measured valence of the f ion is 3.17, at 5 K, by x-ray absorption spectroscopy, on a powder (Kaczorowski et al., arXiv:1004.4731, 2010).", "The measured Debye temperature is 315 K, from the low-temperature heat capacity, on a polycrystal (Kaczorowski et al., arXiv:1004.4731, 2010).", "The measured Sommerfeld coefficient is 86 mJ/K² per mole of formula units, below about 12 K, from the heat capacity, on a polycrystal (Kaczorowski et al., arXiv:1004.4731, 2010).", "Measured: Sommerfeld coefficient 21.5 mJ/(K² mol of atoms) (below about 12 K, from the heat capacity, on a polycrystal)."], "notes_on_the_results": {"notes": ["Learned potentials relaxed some other structures of this formula and put them higher, and DFT didn't calculate them, so one may still be lower. Of those with another symmetry than this one, the nearest is in space group Pnma, and is estimated to lie about 10 meV per atom higher.", "In its magnetic order, a distortion strains the crystal by up to 0.2%, which is averaged out in the structure that is given."]}, "run_times": {"relaxation_and_ground_state": ["r²SCAN single point, 6 runs (8 atoms): from 24 s (64 k-points, spin-polarised) to 1.9 min (320 k-points, spin-polarised, light settings) on 4 vCPUs, summing to 6.2 min.", "r²SCAN single point, 9 runs (spin-polarised): from 31 s (16 atoms, 160 k-points, light settings) to 2.2 min (16 atoms, 192 k-points, light settings) on 16 vCPUs (AMD EPYC), summing to 11 min.", "r²SCAN relaxation, 2 runs (spin-polarised): 66 s (8 atoms, 270 k-points, 6 steps) and 2.5 min (16 atoms, 160 k-points, 5 steps) on 16 vCPUs (AMD EPYC).", "r²SCAN single point with band energies (16 atoms, 288 k-points, bands at 233 k-points, spin-polarised): 2.1 min on 16 vCPUs (AMD EPYC).", "Together these used 4.9 vCPU-hours."]}}